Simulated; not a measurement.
{"formula": "Cs3MnI5", "space_group": "I4/mcm", "property": "magnetocrystalline anisotropy and orbital moments", "method": {"name": "r²SCAN with spin–orbit coupling, in the projected form, by second variation", "program": "dft", "known_error": "On insulators with first-row d³ or high-spin d⁵ ions in our tests, it missed the measured anisotropy by up to 0.35 meV per magnetic atom. On eight of those in the DFT code, second variation missed by up to 0.13 meV, which was half of that crystal's measured value, and gave the wrong sign for one with a tiny anisotropy. r²SCAN has no unique form for spins that can tilt. On 60 random magnets with small cells, in the DFT code but with older PAW data and coarser k-meshes, the spin–orbit part in its multicollinear form, which we trust less, differed from the projected form's by a median of 21%, and had the other sign for 6. In the projected form, second variation came within 10% of self-consistent runs for 56 of the 58 of those that had both."}, "notes": ["These values belong to the calculated collinear order, which may well not be the real one, and another order would have others.", "The anisotropy is for 0 K, and includes the dipolar energy. We haven't tested the orbital moments against measurements.", "An element's sites are numbered as they come in the structure.", "The remaining notes are on the crystal's structure and ground state.", "In our tests on five chlorides and bromides, the gap in r²SCAN with a U was up to 1.5 eV too narrow.", "With spin–orbit coupling a gap in r²SCAN+U+rVV10 is usually too narrow, so it needn't be nearer the real one than the gap without.", "r²SCAN+U+rVV10 can choose the wrong magnetic order, or give one to a crystal that really has none."], "caution": "Some of these results are doubtful; see the notes after them.", "structure": {"cell": {"a": 10.031, "c": 16.565}, "sites": [["Cs", "4a", 0, 0, 0.25], ["Cs", "8h", 0.1512, 0.6512, 0], ["Mn", "4b", 0, 0.5, 0.25], ["I", "4c", 0, 0, 0], ["I", "16l", 0.1524, 0.6524, 0.3478]], "relaxed_in": "r²SCAN+U+rVV10 (U = 1.7 eV on Mn)", "starting_structure": "a calculated one from the Materials Project"}, "values": {"anisotropy_constant_MJ_per_m3": -0.054, "anisotropy_energy_meV_per_magnetic_atom": -0.14, "easy_plane_at_right_angles_to": "c", "direction_is_clear_of_the_known_error": false, "spin_magnetisation_T": 0.14, "orbital_moments_μB": {"spins along c": {"Mn": 0.027, "I2": 0.004}, "spins along a": {"Mn": 0.029, "I2": 0.004}}}, "ground_state": {"method": "r²SCAN+U+rVV10", "program": "dft", "energy_above_hull_meV_per_atom": 0, "magnetic_order": "ferromagnetic", "kind_of_order_is_decided_in_this_method": false}, "notes_on_the_results": {"notes": ["Spin–orbit coupling is added to the collinear state by second variation. In r²SCAN the spin moments within atomic spheres are Mn 4.42, I2 0.03 μB. This calculation leaves out the U, so its moments and gap differ from the ground state's. Without spin–orbit coupling, and on a rough k-mesh, the gap is about 3.1 eV.", "The spins come out lying in the plane at right angles to c. Along c they cost 0.141 meV per magnetic atom more, so K = −0.054 MJ/m³. In our tests on insulators semilocal functionals have missed by as much as this K, so which direction is easiest is in some doubt.", "In meV per magnetic atom, the energy along a less that along c is made of −0.136 from spin–orbit coupling in second variation and −0.004 from the dipolar fields between the atoms (without a sample's shape). Half the change in each element's spin–orbit energy is Cs +0.002, Mn −0.039, I −0.095. That splits what two elements cause together equally between them, and would add up to the first part if second order were exact.", "Orbital moments are means over a site's atoms, projected on orthogonalised (Löwdin) atomic orbitals, in second variation, and positive where parallel to the atom's spin.", "The anisotropy field 2|K|/M would be 0.97 T, but no field, magnetic hardness or energy product is given as a value where μ₀M is under 0.2 T.", "The dipolar part is summed over the spin density of the run without spin–orbit coupling. It leaves out each atom's field on itself, taking an atom to be all the points that lie nearest to it. With touching spheres as the atoms, it would be −0.005 meV per magnetic atom, in place of −0.004.", "In its projected form, r²SCAN sees the spin density only along the direction that is being tested, so a tilt of the spins away from that direction has no exchange field.", "The finest k-mesh has 128 points, with a smearing of 0.05 eV. The directions are compared by their free energies at that smearing. The PAW data and the cutoff, of 528 eV, are the defaults of the DFT code.", "The remaining notes are on the crystal's structure and ground state.", "The magnetic order is undecided, since the lowest states are too close to rank with confidence. The spins lie 7.1 Å or more apart and hardly couple, so they would be paramagnetic at all but the lowest temperatures.", "The gap depends on the order: in r²SCAN+U+rVV10 and on the same k-points, another state, with opposed spins and no net moment, has a gap that is 0.14 eV wider."]}, "run_times": {"this_property": ["r²SCAN single point (18 atoms, 16 k-points, spin-polarised): 28 s on 8 vCPUs (Intel Xeon).", "NumPy and SciPy, dipolar sum over the spin density: 41 s on 8 vCPUs (Intel Xeon).", "r²SCAN single point with force-theorem magnetic anisotropy, continued from the converged state, 2 runs (18 atoms, 16 k-points, spin-polarised): 1.8 min and 4.1 min (128-point k-mesh for the non-self-consistent bands) on 8 vCPUs (Intel Xeon).", "Together these used 57 vCPU-minutes."]}}